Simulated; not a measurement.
{"fragment": "cyclo[C(CHCH3)CHCHCHCH]", "formula": "C7H8", "covered_by": "O*, 6 in the cell, or 5.8 a nm²", "face": "Ir(111)", "about": "Part of a network of reactions for the thermal atomic layer deposition of Ir on itself. The slab was cut from the crystal at rev-vdW-DF2's lattice (a = 3.859 Å), and is 11.1 Å thick, with its lowest 67% of atoms held. In rev-vdW-DF2's tests of this slab with Cl, CO and an adatom, a finer k-mesh than the energies' moved an energy of adsorption by up to 0.02 eV (1.0%), a wider cell (where the site was the same) by 0.05 eV (2.3%), and more held layers by 0.06 eV (2.9%), where the percentages are of those energies' mean size.", "method": "Plane-wave PAW DFT in our DFT code. rev-vdW-DF2 made the structures and vibrations, from starts that learned potentials proposed, and r²SCAN+rVV10, optB88-vdW and RPBE are single points on those structures. optB88-vdW is close kin to rev-vdW-DF2, so their agreement shows little. RPBE has no dispersion, so it binds large fragments too weakly, to the slab and to each other. A star marks what is adsorbed. Energies are electronic, with no zero-point energy unless they say so. PET-MAD ran with D3 dispersion. The slab is Ir96, with its lowest 64 atoms held, in a cell of 1.03 nm² by 27.5 Å, with a dipole correction. Its k-mesh is 2×2 shifted for structures and 3×3 shifted for energies, which are extrapolated from a Gaussian smearing of 0.2 eV. Each energy had a search for lower electronic states. rev-vdW-DF2's also tested for a magnet, and the other methods have spin only where it found one. In a bond or a structure the slab's atoms are marked (s) and the layer's (l), and z is from the slab's highest atom under the layer alone. Atoms count as bonded within 1.22 times the sum of their covalent radii plus 0.1 Å, and hollows of different stacking aren't told apart. Wavenumbers are with the slab held still, so by the reduced mass the stretch of a bond to one of its atoms is too low, by up to about half where that atom is much the lighter. The layer is held still too, so the stretch of a heavy atom's bond to one of its light atoms can be several times too low. The layer's copies are spectators, and whatever the equation names is added to them. Every structure has that same count, which stay whole on the slab but are arranged anew, and its energy is taken against the layer alone, as its own search arranged it, which needn't be the lowest way. What is added can squeeze the spectators into the rest of a small cell, which can cost more than on a wide face at this coverage. Only a metal atom that is added, bare or in a complex, may bond to spectators, and not if one of its ligands is their like. Any other bond to one counts as another species, and so as another step. Whether such a layer would form, or last at a process's temperature, isn't tested here.", "the_layer_alone_in_rev-vdW-DF2": {"copies_by_their_bonds": {"O to 3 Ir": 6}}, "known_errors": ["Against 9 binding energies of H, O and small molecules on Ru, Rh and Ir, derived from measurements, the mean absolute error was 0.33 eV (29% of the mean size) in rev-vdW-DF2, 0.49 (43%) in r²SCAN+rVV10, 0.33 (29%) in optB88-vdW and 0.29 (25%) in RPBE. In rev-vdW-DF2, all of them were too strong. RPBE's error is mostly that of NH₃ and two alkanes, which it binds too weakly or not at all. In rev-vdW-DF2, 7 differences between them of over 0.2 eV (0.61 on average) were 25% off, and 100% had the right sign. So rev-vdW-DF2 missed our pass mark (0.2 eV and 25%, with differences under 50% off and 85% right in sign). Trends between faces are barely tested. No measured case had a halogen, a precursor or a large ligand, or was on Mo or a compound.", "That check is of clean faces. Among spectators only two values were checked, water's binding among O on Ru and CO's barrier to burning among O on Rh (with 0.44 of a layer, against the measured 0.5), and the mean absolute error was 0.18 eV (20% of the mean size) in rev-vdW-DF2, 0.33 (37%) in r²SCAN+rVV10, 0.18 (21%) in optB88-vdW and 0.27 (30%) in RPBE. These are too few for a pass.", "A lower arrangement may exist. A fragment that is no step's reactant has seldom had such a start.", "Of 161 random states and tops on covered faces, a search twice as long from another seed found one lower by over 0.1 eV for 29 (18%), by 1.12 eV at most, and only a higher one for 25. It found one for 1 of the 2 that had none.", "In 14 random cases with no spin in the narrower cells, VASP's r²SCAN+rVV10 gave the saddles' heights over their two ends within 0.008 eV of this program's on average (1.0% of their mean size), and 0.04 eV at worst."], "search": "The learned potential PET-MAD relaxed 56 starts, and then 32 changes to the lowest. Some were set aside, as it broke up (2 starts). Another learned potential relaxed the lowest again. DFT relaxed 3 of the proposed structures.", "reaction": "cyclo[C(CHCH3)CHCHCHCH](g) → cyclo[C(CHCH3)CHCHCHCH]*", "its_energy_eV": {"covered": {"rev-vdW-DF2": -3.17, "r²SCAN+rVV10": -3.76, "optB88-vdW": -2.98, "RPBE": -0.95, "range": "2.81 eV, 103% of their mean size (0.78 eV without RPBE)", "signs": "agree"}, "clean": {"rev-vdW-DF2": -3.68, "r²SCAN+rVV10": -4.26, "optB88-vdW": -3.48, "RPBE": -1.67}}, "rise_from_the_clean_face_eV": {"rev-vdW-DF2": 0.51, "r²SCAN+rVV10": 0.5, "optB88-vdW": 0.5, "RPBE": 0.72, "range": "0.22 eV, 39% of their mean size (0.01 eV without RPBE)", "signs": "agree"}, "in_rev-vdW-DF2": {"bonded": "C to 1 Ir (×5)", "bonded_on_the_clean_face": "C to 1 Ir (×5)", "bonds_to_the_slab_Å": {"C5–Ir(s)": [2.2], "C8–Ir(s)": [2.15], "C10–Ir(s)": [2.26], "C12–Ir(s)": [2.25], "C14–Ir(s)": [2.15]}, "own_bonds_Å": {"C1–C5": 1.52, "C5–C7": 1.46, "C7–C8": 1.47, "C8–C10": 1.49, "C10–C12": 1.43, "C7–C14": 1.46, "C12–C14": 1.49}, "bader_charge_e": 0.0, "bader_charges_e": {"C1": 0.03, "C5": -0.06, "C7": -0.04, "C8": -0.1, "C10": -0.08, "C12": -0.08, "C14": -0.1}, "work_function_eV": {"the_layer_alone": 6.13, "with_it": 4.9}, "wavenumbers_cm-1": "105 132 152 221 226 259 323 342 390 459 471 602 614 662 762 834 839 854 888 922 929 947 956 963 1023 1050 1059 1150 1186 1254 1281 1320 1358 1362 1387 1430 1435 2918 2978 2997 3030 3060 3074 3096 3107", "to_the_nearest_spectators_Å": ["H13–O(l) 2.50", "H11–O(l) 2.51", "H4–O(l) 2.56"], "structure_Å": "C1 0.00 0.00 2.96; H2 -0.98 0.48 2.86; H3 0.15 -0.24 4.02; H4 0.76 0.74 2.66; C5 0.06 -1.28 2.14; H6 -0.74 -1.98 2.42; C7 1.34 -1.96 2.04; C8 2.67 -1.35 2.01; H9 2.86 -0.39 2.50; C10 3.66 -2.45 2.12; H11 4.65 -2.30 2.55; C12 2.96 -3.70 2.11; H13 3.34 -4.62 2.55; C14 1.50 -3.42 1.99; H15 0.77 -4.07 2.48; Ir(s) -0.19 -1.05 -0.03; Ir(s) 2.56 -1.04 -0.12; Ir(s) 3.88 -3.40 0.08; Ir(s) 1.18 -3.44 -0.13; O(l) 3.91 -6.66 1.22; O(l) 6.72 -1.80 1.22; O(l) 1.23 2.81 1.23"}, "run_times": ["a search for a fragment's layers with the learned potential PET-MAD (114 atoms): 1,346 s on 16 vCPUs (AMD EPYC).", "anneals by molecular dynamics, and relaxations with a learned potential, and not DFT (102 atoms): 136 s on one shared H100.", "relaxations with a learned potential, and not DFT, 2 runs (102 to 117 atoms): 1 s each on one shared H100.", "rev-vdW-DF2 relaxation of a slab in our DFT code, 7 runs (102 to 117 atoms): 75 to 269 s each on 16 vCPUs (AMD EPYC, Intel Xeon).", "rev-vdW-DF2 single point on a slab in our DFT code, with a search for lower electronic states, 3 runs (102 to 117 atoms): 43 to 1,130 s each on 16 vCPUs (AMD EPYC, Intel Xeon).", "a search for a fragment's poses with the learned potential PET-MAD (111 atoms): 882 s on 16 vCPUs (AMD EPYC).", "a search for a fragment's poses among spectators with the learned potential PET-MAD (117 atoms): 446 s on 16 vCPUs (Intel Xeon).", "r²SCAN+rVV10 single point on a slab in our DFT code, with a search for lower electronic states, 2 runs (102 to 117 atoms): 228 to 990 s each on 16 vCPUs (AMD EPYC, Intel Xeon).", "optB88-vdW single point on a slab in our DFT code, with a search for lower electronic states, 2 runs (102 to 117 atoms): 60 to 98 s each on 16 vCPUs (AMD EPYC).", "RPBE single point on a slab in our DFT code, with a search for lower electronic states, 2 runs (102 to 117 atoms): 61 to 77 s each on 16 vCPUs (AMD EPYC).", "rev-vdW-DF2 force constants of an adsorbate by finite differences in our DFT code, 3 runs (117 atoms): 904 to 2,824 s each on 16 vCPUs (AMD EPYC, Intel Xeon)."]}